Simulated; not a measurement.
{"material": "amorphous Ti₀.₇Mg₀.₃O₁.₇ on In₂AsP", "family": "amorphous insulators on silicon, germanium and other cubic channels", "design": {"channel": "In2AsP", "host": "Ti", "guest": "Mg", "share": 0.3, "nitrogen": 0}, "what": "one cell of amorphous Ti₀.₇Mg₀.₃O₁.₇", "formula": "Mg12Ti28O68", "method": "Quenched from the melt with the learned potential PET-MAD, which also gave the vibrations, and relaxed with its cell in r²SCAN (our DFT code). The gap with vibrations is from one snapshot, so its difference from the gap at rest is noisy. A gap is at Γ. It passes over one filled level for every 20 anions, and up to as many empty ones that are spread over fewer than ten atoms. Our DFT code is version 0.2.0, and VASP is version 6.6.1, in our patched build r10. PET-MAD gives forces in two ways, as the gradient of its energy and by a quicker direct prediction, which needn't agree with it. This cell was quenched with the gradient, and the glasses in the method's own check against measurements with the direct forces. The optical permittivity is from r²SCAN in VASP.", "check_against_measurements": {"summary": "This method failed its check, against internal photoemission from one group on 12 channels and photoemission from seven groups on silicon. Between channels, a change in the insulator's conduction edge over the channel's valence edge was 0.68 eV off (root mean square), where 0.5 was allowed and predicting no change gives 0.70. A change of insulator was 0.69 eV off for electrons, against 0.64, and 0.87 for holes, against 0.92. Without silica, both were about twice as far off as predicting no change. Against internal photoemission, the conduction edges of insulators other than silica lay 0.5 eV too low on silicon, on average, and 0.5 eV too high on germanium. Barriers for holes were 0.7 eV too high on average, and Al₂O₃'s and HfO₂'s on silicon 0.9 to 2.3 eV too high. Nine of the alloy channels weren't compared, SiGe among them. The channel's gap, which the barrier for electrons subtracts, is unchecked, as are the density, the permittivity and the bonds.", "properties": {}}, "caveats": ["By our own rule, a cell is partly crystallised if its cations' strongest Bragg peak is over half a perfect crystal's. Glassy ones have 0.15 to 0.4 of it, and some lie between.", "The hybrid's gaps of these glasses can miss those of real films by about 2 eV either way. Silica's is 9.9 eV against a measured 8.9 (Afanas'ev and Stesmans, 2000)."], "quench_ps": 13.8, "partly_crystallised": false, "density_g_cm3": 3.261, "optical_permittivity_zz": 4.326, "gap_ev": {"r2scan": 3.482, "hse06": 4.698, "dielectric_dependent_pbe0": 5.281, "dielectric_dependent_pbe0_with_vibrations": 4.817}, "cations": {"Mg": {"anions_around": 4.833, "median_bond_angstrom": 2.037}, "Ti": {"anions_around": 5.357, "median_bond_angstrom": 1.913}}, "largest_force_left_ev_angstrom": 0.022, "structure_from_learned_potential": {"lattice_angstrom": [[11.163, 0.0, 0.0], [0.0, 11.163, 0.0], [0.0, 0.0, 11.163]], "sites_fractional": [["Ti", 0.08, 0.2946, 0.7768], ["O", 0.1539, 0.4303, 0.7208], ["O", 0.4802, 0.8011, 0.5894], ["Ti", 0.4287, 0.3313, 0.1278], ["Mg", 0.4492, 0.6937, 0.7378], ["Ti", 0.1356, 0.0257, 0.6555], ["O", 0.7049, 0.7037, 0.6429], ["Ti", 0.6306, 0.7784, 0.5245], ["Ti", 0.4253, 0.2322, 0.3661], ["O", 0.0166, 0.5909, 0.6049], ["Mg", 0.7327, 0.4475, 0.1425], ["O", 0.7003, 0.0358, 0.2605], ["O", 0.2653, 0.9805, 0.9552], ["Mg", 0.7015, 0.336, 0.4473], ["Ti", 0.9376, 0.843, 0.7919], ["Mg", 0.2484, 0.5172, 0.2932], ["Ti", 0.9402, 0.7101, 0.5083], ["O", 0.7607, 0.5249, 0.9825], ["Ti", 0.6945, 0.0242, 0.7071], ["O", 0.1266, 0.2539, 0.934], ["O", 0.9855, 0.0693, 0.5631], ["O", 0.1936, 0.9714, 0.5079], ["O", 0.498, 0.2046, 0.2305], ["Ti", 0.3189, 0.561, 0.9697], ["O", 0.0923, 0.0127, 0.2889], ["O", 0.6807, 0.9466, 0.5552], ["Mg", 0.7058, 0.7405, 0.8173], ["O", 0.9269, 0.3189, 0.905], ["O", 0.6011, 0.9723, 0.0329], ["O", 0.0493, 0.9693, 0.7888], ["O", 0.9163, 0.5129, 0.7962], ["O", 0.7717, 0.9156, 0.8009], ["O", 0.3249, 0.8634, 0.3682], ["O", 0.7952, 0.7551, 0.4243], ["Ti", 0.247, 0.1458, 0.9814], ["O", 0.3975, 0.6238, 0.3348], ["O", 0.7507, 0.4087, 0.6026], ["O", 0.4675, 0.5479, 0.6089], ["O", 0.7602, 0.4305, 0.3098], ["Ti", 0.6045, 0.4958, 0.9313], ["O", 0.4723, 0.8334, 0.8569], ["O", 0.3911, 0.3298, 0.6963], ["O", 0.299, 0.4677, 0.4897], ["Ti", 0.8842, 0.1846, 0.5557], ["Ti", 0.1221, 0.6952, 0.0816], ["O", 0.897, 0.5593, 0.4225], ["O", 0.0554, 0.8455, 0.9829], ["Ti", 0.4527, 0.5072, 0.4474], ["O", 0.2481, 0.7314, 0.9611], ["Mg", 0.3686, 0.9346, 0.5387], ["O", 0.1649, 0.1778, 0.704], ["O", 0.0299, 0.2546, 0.2256], ["Mg", 0.6425, 0.5341, 0.6475], ["O", 0.0654, 0.771, 0.4319], ["O", 0.7827, 0.158, 0.7007], ["Ti", 0.1594, 0.8843, 0.3675], ["O", 0.3449, 0.4015, 0.0011], ["O", 0.3184, 0.5774, 0.7923], ["O", 0.2311, 0.5824, 0.1263], ["O", 0.6265, 0.3627, 0.8378], ["O", 0.9235, 0.3075, 0.4406], ["O", 0.3847, 0.1687, 0.904], ["Ti", 0.3213, 0.4593, 0.6629], ["O", 0.4822, 0.0849, 0.4484], ["O", 0.6676, 0.7479, 0.9945], ["O", 0.0819, 0.4724, 0.3094], ["O", 0.4379, 0.8079, 0.1458], ["O", 0.3757, 0.3933, 0.2657], ["Ti", 0.8207, 0.7226, 0.0621], ["Ti", 0.9513, 0.3958, 0.2978], ["Ti", 0.7543, 0.6072, 0.3513], ["Ti", 0.1597, 0.1583, 0.2423], ["O", 0.0841, 0.0981, 0.078], ["O", 0.9592, 0.6305, 0.0894], ["Mg", 0.5007, 0.2439, 0.7971], ["Ti", 0.4451, 0.7789, 0.3009], ["O", 0.128, 0.8003, 0.2036], ["Mg", 0.0276, 0.9383, 0.1309], ["O", 0.732, 0.1587, 0.4646], ["Mg", 0.9218, 0.4464, 0.5636], ["O", 0.8677, 0.7286, 0.8935], ["O", 0.7414, 0.64, 0.1925], ["O", 0.8479, 0.8801, 0.1166], ["Mg", 0.4073, 0.0003, 0.8314], ["Ti", 0.7388, 0.0106, 0.11], ["O", 0.2755, 0.9449, 0.7187], ["Ti", 0.5266, 0.8221, 0.0082], ["O", 0.8413, 0.1345, 0.0595], ["O", 0.9188, 0.8129, 0.6376], ["O", 0.0912, 0.7406, 0.7777], ["O", 0.4688, 0.6049, 0.9943], ["O", 0.5734, 0.401, 0.0842], ["O", 0.9542, 0.2981, 0.6685], ["O", 0.6126, 0.6065, 0.441], ["Ti", 0.9735, 0.2296, 0.0517], ["O", 0.2867, 0.1972, 0.1313], ["O", 0.9079, 0.3899, 0.116], ["O", 0.5941, 0.6012, 0.8057], ["Ti", 0.0666, 0.5788, 0.763], ["Ti", 0.9357, 0.4887, 0.9641], ["Mg", 0.795, 0.3321, 0.7657], ["O", 0.5237, 0.3533, 0.4425], ["O", 0.5495, 0.0751, 0.7514], ["O", 0.2621, 0.1946, 0.3639], ["Ti", 0.1812, 0.8582, 0.8801], ["O", 0.0917, 0.5363, 0.934], ["O", 0.5739, 0.8574, 0.3681], ["Ti", 0.6344, 0.0326, 0.4126]]}, "structure_after_r2scan": {"lattice_angstrom": [[10.73, -0.099, 0.084], [-0.099, 11.252, -0.12], [0.084, -0.12, 11.476]], "sites_fractional": [["Ti", 0.078, 0.2775, 0.7735], ["O", 0.1513, 0.4119, 0.7142], ["O", 0.4872, 0.7861, 0.6031], ["Ti", 0.4426, 0.3088, 0.0976], ["Mg", 0.4444, 0.6813, 0.7417], ["Ti", 0.0964, 0.9948, 0.6511], ["O", 0.7509, 0.72, 0.6247], ["Ti", 0.6389, 0.7911, 0.5243], ["Ti", 0.4296, 0.25, 0.334], ["O", 0.0242, 0.6043, 0.6166], ["Mg", 0.7324, 0.4569, 0.1415], ["O", 0.6972, 0.0351, 0.2592], ["O", 0.2886, 0.9899, 0.9364], ["Mg", 0.7098, 0.3471, 0.4427], ["Ti", 0.9317, 0.8481, 0.8], ["Mg", 0.2553, 0.509, 0.2657], ["Ti", 0.9194, 0.7221, 0.5316], ["O", 0.7667, 0.5348, 0.9851], ["Ti", 0.6872, 0.0348, 0.7021], ["O", 0.1347, 0.2445, 0.9297], ["O", 0.9668, 0.0654, 0.5569], ["O", 0.1868, 0.9685, 0.5155], ["O", 0.5241, 0.2174, 0.2067], ["Ti", 0.2827, 0.5366, 0.9632], ["O", 0.0882, 0.0111, 0.2915], ["O", 0.6705, 0.9585, 0.5542], ["Mg", 0.6714, 0.7803, 0.8468], ["O", 0.9294, 0.3129, 0.8957], ["O", 0.6091, 0.9904, 0.0202], ["O", 0.0412, 0.9683, 0.8219], ["O", 0.9211, 0.5139, 0.8019], ["O", 0.7649, 0.9256, 0.7883], ["O", 0.3139, 0.8335, 0.3934], ["O", 0.7967, 0.7707, 0.4165], ["Ti", 0.2476, 0.1399, 0.99], ["O", 0.4019, 0.6109, 0.3335], ["O", 0.7572, 0.4165, 0.5976], ["O", 0.4735, 0.5395, 0.617], ["O", 0.7754, 0.4367, 0.3044], ["Ti", 0.6122, 0.5054, 0.9189], ["O", 0.4849, 0.8253, 0.8652], ["O", 0.3885, 0.3209, 0.7061], ["O", 0.3008, 0.4559, 0.4953], ["Ti", 0.8812, 0.1933, 0.5495], ["Ti", 0.1248, 0.7133, 0.0849], ["O", 0.8898, 0.5752, 0.448], ["O", 0.0777, 0.8489, 0.0023], ["Ti", 0.4554, 0.5112, 0.456], ["O", 0.2716, 0.7388, 0.9621], ["Mg", 0.3375, 0.883, 0.5685], ["O", 0.1425, 0.146, 0.7076], ["O", 0.0307, 0.2529, 0.2143], ["Mg", 0.6639, 0.5554, 0.6404], ["O", 0.0439, 0.78, 0.4368], ["O", 0.7712, 0.1715, 0.6913], ["Ti", 0.1478, 0.8818, 0.3735], ["O", 0.3265, 0.3944, 0.996], ["O", 0.289, 0.5791, 0.7761], ["O", 0.2357, 0.587, 0.1153], ["O", 0.6311, 0.3733, 0.8313], ["O", 0.933, 0.3148, 0.4363], ["O", 0.4222, 0.1896, 0.9565], ["Ti", 0.3196, 0.446, 0.6604], ["O", 0.4886, 0.1083, 0.4129], ["O", 0.6357, 0.7375, 0.0211], ["O", 0.0778, 0.483, 0.3005], ["O", 0.4252, 0.8051, 0.1573], ["O", 0.3688, 0.3769, 0.2343], ["Ti", 0.8077, 0.7223, 0.0614], ["Ti", 0.9546, 0.3866, 0.2886], ["Ti", 0.7615, 0.6178, 0.3545], ["Ti", 0.1606, 0.1543, 0.2454], ["O", 0.09, 0.0934, 0.0754], ["O", 0.9651, 0.6375, 0.0697], ["Mg", 0.5003, 0.2466, 0.8082], ["Ti", 0.4399, 0.7708, 0.3074], ["O", 0.1263, 0.7981, 0.2169], ["Mg", 0.0227, 0.9412, 0.138], ["O", 0.7334, 0.1708, 0.4587], ["Mg", 0.9403, 0.4506, 0.5593], ["O", 0.8412, 0.7502, 0.9026], ["O", 0.746, 0.6375, 0.1975], ["O", 0.8428, 0.8783, 0.1153], ["Mg", 0.475, 0.0094, 0.9106], ["Ti", 0.7359, 0.0126, 0.1078], ["O", 0.2379, 0.892, 0.7168], ["Ti", 0.4664, 0.7509, 0.0072], ["O", 0.8445, 0.134, 0.0549], ["O", 0.9674, 0.8515, 0.6429], ["O", 0.074, 0.7336, 0.8097], ["O", 0.4559, 0.5899, 0.9665], ["O", 0.5745, 0.4096, 0.064], ["O", 0.9562, 0.3008, 0.6612], ["O", 0.6188, 0.6125, 0.4503], ["Ti", 0.9773, 0.2299, 0.0424], ["O", 0.2941, 0.1753, 0.1391], ["O", 0.911, 0.3876, 0.1031], ["O", 0.6125, 0.6158, 0.7977], ["Ti", 0.0833, 0.5789, 0.7616], ["Ti", 0.9396, 0.4857, 0.9599], ["Mg", 0.7986, 0.343, 0.7545], ["O", 0.5275, 0.366, 0.4205], ["O", 0.5425, 0.0786, 0.7663], ["O", 0.2602, 0.2024, 0.3602], ["Ti", 0.1938, 0.8596, 0.8747], ["O", 0.1078, 0.5178, 0.9286], ["O", 0.5694, 0.8514, 0.3772], ["Ti", 0.6343, 0.0412, 0.4058]]}, "run_times": ["r²SCAN and HSE06 on the channel's crystal in our DFT code (8 atoms): 118 s on 16 vCPUs (AMD EPYC).", "melt and quench of the insulator on the channel with PET-MAD, 10 runs (254 atoms): 602 to 1,450 s each on 16 vCPUs (AMD EPYC, Intel Xeon).", "r²SCAN relaxation of the stack in our DFT code, 10 runs (254 atoms): 423 to 854 s each on 16 vCPUs (AMD EPYC, Intel Xeon).", "melt, quench and vibrations of the glass with PET-MAD, on its energy's gradient, 6 runs (108 atoms): 3,245 to 3,509 s each on 4 vCPUs (AMD EPYC).", "r²SCAN relaxation of the glass in our DFT code, 6 runs (108 atoms): 197 to 455 s each on 16 vCPUs (AMD EPYC).", "levels of the glass in our DFT code, once with HSE06 and twice with dielectric-dependent PBE0, 6 runs (108 atoms): 265 to 633 s each on 16 vCPUs (AMD EPYC, Intel Xeon)."]}